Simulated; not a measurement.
{"material": "amorphous SiO₂/largely crystalline HfO₂ with an oxide layer of Sm, at 10.9×10¹⁴ cations/cm²", "family": "thinner and thicker dipole layers between amorphous silica and largely crystalline hafnia", "design": {"dopant": "Sm", "codopant": null, "share": 50, "cations": 12}, "added_cations_1e14_per_cm2": {"Sm": 10.88}, "method": "Learned potentials made this structure. NEP89 quenched the two films, and PET-MAD relaxed them, and then, with every mass set to 25 u, melted the middle of the stack at 5000 K, held it at 3200 K for 4.5 ps, cooled it to 1400 K in 9 ps and then to 100 K, and relaxed it. r²SCAN in our DFT code at 500 eV (PAW, Γ point, dipole correction) then relaxed it for up to 12 steps, towards 0.12 eV/Å. Atoms tagged 0 stayed where the potentials put them, and those tagged 2 moved as one body. The undoped stacks' and crystalline oxides' values were calculated beforehand in our DFT code, with the same PAW files. A threshold shift is the vacuum step of a blank, which is the same stack with a layer of HfO₂, less this stack's. The learned potential is poor for open 4f shells, so it melted Y in place of Sm, and only the DFT relaxation tells the two apart. There Sm is trivalent, with its 4f electrons held in the core, so their levels are left out of the gap. The blank's layer has as many cations as this one. What HSE06 adds to the blank is taken from a blank with eight. No cell was tested for whether bonds still join the silica to the hafnia.", "check_against_measurements": "At this dose the method failed its check. With La, Al and Y, mean shifts from the blank were 0.37 V off, where predicting no shift gives 0.29, though the three came out in the measured order. From the stack with no layer, which wasn't the check's zero, they were 0.20 V off. The measured values were interpolated or scaled from other doses, and the other elements and quantities are unchecked at this one. No measured shift was compared for Sm.", "limits": "There is no silicon channel, gate metal or fixed charge, and the layer was put at the interface by hand. The potentials have no explicit long-range electrostatics. PET-MAD's energies favour large dipoles more than r²SCAN's do, so it probably exaggerates differences between layers. The slab's free faces can set its gap. The melt's height is fixed by an assumed volume for each oxide, which the added thickness mostly repeats.", "note": "This is one small glass. Its step scatters from glass to glass by 0.6 to 1.2 V, depending on the layer, so only the mean of many is a prediction. A state's shares are as our DFT code divides it among the atoms, and another division would give other shares.", "caution": "Some of these results are doubtful; see the notes after them.", "zero_of_the_shifts": "The blank only adds HfO₂ to HfO₂, which should shift nothing, yet its vacuum step lies 0.41 ± 0.05 V from that of the stack with no layer, for an unknown cause. So the zero of these shifts is unsure by about that much, and those from the blank were mostly more negative than the measured ones.", "threshold_shift_of_all_cells_V": {"mean": -0.687, "standard_error": 0.083, "cells": 125, "mean_from_the_stack_with_no_layer": -0.275}, "r2SCAN": {"vacuum_step_hafnia_less_silica_eV": -1.55, "slab_gap_eV": 3.561, "highest_filled_state_shares": {"Si": 0.0, "O": 0.94, "Hf": 0.0, "Sm": 0.05}, "lowest_empty_state_shares": {"Si": 0.0, "O": 0.39, "Hf": 0.61, "Sm": 0.0}, "threshold_shift_V": 0.845, "largest_force_left_eV_per_angstrom": 0.136, "dopants": {"Sm": {"effective_coordination_number": 5.19, "oxygen_bond_angstrom": 2.328, "share_of_its_oxygens_on_Si": 0.39, "share_of_its_oxygens_on_Hf": 0.44}}, "Si_O_Si_bridges": 42, "oxygens_on_one_Si": 12, "O_O_bonds": 0}, "structure_from_the_learned_potentials": {"cell_angstrom": [10.5, 10.5, 31.0], "elements": "Si Si O O Si O Si O O O O O Si O O O Si O O O O Si O O Si O O O O O Si O O O O O O Si O O Si O O O Si O O O O O O Si O Si O O O Si O Si Si O Si Si Si Si Si O Si O Si O O O O Hf O Hf O O Hf O O Hf Hf Hf O Hf Hf O Hf O O O O O O O O Hf Hf O O O Hf Hf O Hf O O O O O Hf O O Hf Hf O O O Hf O O O O O Hf O O O Hf Hf O O O O Hf Hf Hf O O O O Sm Sm O O O Sm O Sm Sm Sm O Sm O O Sm Sm O O O O O Sm Sm O O O O Sm O O", "tags": "111011001010100101001111001110011000111011100111001000000111101000000110222122221111121121111222212122212212221121122211112111211122212211212121111111111111111111111111111111", "positions_angstrom": [[0.037, 7.482, 11.466], [9.697, 3.511, 11.77], [9.677, 7.636, 10.085], [8.092, 8.083, 7.887], [0.096, 2.388, 9.146], [9.284, 7.632, 12.594], [3.524, 4.917, 7.912], [3.116, 3.634, 6.968], [3.2, 9.089, 11.021], [4.098, 6.416, 5.42], [5.736, 1.735, 13.586], [0.769, 2.7, 5.991], [2.352, 8.95, 12.43], [2.774, 8.664, 6.39], [2.64, 6.227, 7.553], [7.552, 1.522, 9.901], [5.498, 5.743, 6.053], [0.055, 3.378, 10.397], [1.29, 6.825, 5.465], [4.812, 10.078, 5.984], [3.025, 7.72, 13.199], [4.525, 4.651, 10.85], [0.85, 8.835, 11.816], [2.982, 1.205, 10.452], [6.309, 0.128, 6.179], [5.06, 5.32, 7.559], [8.64, 8.06, 16.917], [4.507, 3.107, 11.526], [3.54, 4.69, 9.543], [6.863, 2.955, 7.622], [2.055, 2.389, 6.947], [5.147, 2.286, 9.188], [6.976, 8.56, 13.248], [10.346, 6.828, 7.806], [1.585, 2.335, 8.506], [8.13, 5.674, 8.9], [2.247, 10.139, 13.56], [8.75, 0.828, 10.737], [5.141, 0.256, 10.643], [6.619, 6.899, 5.996], [1.599, 10.077, 15.072], [10.032, 0.936, 9.719], [7.291, 7.108, 11.044], [3.594, 10.123, 8.42], [2.75, 7.057, 6.159], [8.498, 4.612, 11.396], [6.047, 4.93, 10.386], [8.335, 9.846, 11.32], [6.418, 1.572, 5.419], [9.166, 7.465, 5.565], [1.022, 7.438, 18.35], [3.431, 10.082, 6.813], [10.021, 4.987, 6.054], [7.791, 7.989, 6.279], [2.642, 0.963, 6.449], [6.151, 4.342, 5.445], [6.517, 0.387, 7.764], [7.904, 8.346, 11.977], [8.989, 1.911, 11.988], [3.659, 10.252, 10.041], [4.508, 1.794, 10.587], [9.66, 3.036, 7.974], [7.526, 5.547, 10.467], [9.029, 7.041, 8.726], [10.364, 6.546, 6.195], [6.956, 3.012, 5.989], [6.589, 1.735, 8.649], [8.534, 3.008, 5.592], [9.867, 3.431, 6.4], [0.195, 9.177, 15.137], [7.423, 4.357, 14.884], [7.341, 9.453, 5.726], [5.932, 7.399, 25.575], [8.324, 9.148, 23.567], [3.124, 0.398, 25.522], [6.927, 2.378, 17.53], [5.603, 2.148, 23.764], [9.741, 0.395, 24.053], [5.931, 0.399, 25.575], [3.075, 9.149, 23.565], [0.223, 7.111, 20.111], [1.349, 1.117, 15.606], [4.302, 0.436, 21.876], [2.924, 2.015, 21.412], [8.023, 2.223, 21.445], [7.076, 9.148, 25.152], [0.484, 5.802, 14.979], [5.587, 0.405, 19.999], [4.49, 7.398, 24.048], [5.698, 7.323, 18.04], [3.092, 9.159, 21.507], [9.283, 1.94, 19.879], [6.651, 5.65, 19.952], [5.603, 5.648, 23.763], [3.074, 2.149, 23.566], [0.682, 0.395, 25.578], [3.074, 5.652, 23.566], [6.769, 3.89, 21.664], [8.372, 3.899, 25.527], [8.081, 5.609, 21.461], [1.828, 5.645, 25.153], [5.932, 3.899, 25.576], [0.352, 9.147, 23.765], [4.251, 9.173, 19.875], [7.077, 5.648, 25.153], [1.827, 2.146, 25.153], [9.495, 7.312, 21.885], [7.076, 2.147, 25.153], [0.682, 3.896, 25.581], [3.123, 3.898, 25.521], [4.09, 2.072, 19.797], [0.958, 0.283, 18.463], [8.324, 2.149, 23.568], [5.383, 3.949, 20.072], [3.928, 6.061, 15.109], [3.124, 7.399, 25.524], [9.74, 7.396, 24.053], [4.491, 3.899, 24.049], [9.779, 9.142, 19.92], [9.174, 5.821, 19.613], [4.276, 7.416, 21.913], [2.873, 5.794, 21.414], [0.352, 5.646, 23.766], [4.118, 5.435, 12.192], [7.006, 0.38, 21.528], [1.795, 7.651, 21.297], [0.351, 2.146, 23.768], [5.559, 7.461, 20.073], [3.838, 3.895, 21.779], [6.866, 9.191, 19.641], [0.684, 7.396, 25.578], [1.829, 9.145, 25.152], [9.74, 3.896, 24.054], [6.996, 7.493, 21.57], [8.373, 7.398, 25.527], [8.373, 0.397, 25.525], [5.723, 3.992, 18.123], [8.186, 9.156, 21.357], [4.491, 0.4, 24.05], [0.185, 0.581, 20.292], [5.602, 9.149, 23.762], [1.787, 0.188, 21.475], [8.324, 5.65, 23.568], [7.675, 0.799, 16.319], [3.796, 7.502, 16.639], [2.294, 1.64, 17.568], [4.14, 5.764, 19.913], [5.658, 0.628, 17.991], [0.197, 3.806, 12.953], [2.079, 5.623, 13.422], [6.401, 3.341, 15.723], [10.367, 3.794, 19.222], [7.594, 1.328, 14.169], [0.517, 3.464, 15.134], [2.56, 3.65, 14.404], [6.732, 9.285, 17.075], [1.222, 5.3, 20.433], [8.614, 3.311, 14.502], [0.102, 9.066, 17.428], [4.677, 3.54, 13.957], [9.342, 3.928, 21.833], [5.377, 8.431, 15.584], [6.684, 2.222, 19.775], [0.893, 6.197, 11.666], [2.452, 9.352, 16.287], [9.441, 7.223, 14.911], [7.499, 5.7, 17.874], [1.365, 2.374, 20.238], [1.047, 3.287, 17.423], [6.441, 5.017, 13.76], [8.446, 3.654, 17.875], [5.228, 7.107, 13.719], [9.486, 0.374, 21.966], [8.005, 5.636, 15.705]]}, "structure_after_r2SCAN": {"cell_angstrom": [10.5, 10.5, 31.0], "elements": "Si Si O O Si O Si O O O O O Si O O O Si O O O O Si O O Si O O O O O Si O O O O O O Si O O Si O O O Si O O O O O O Si O Si O O O Si O Si Si O Si Si Si Si Si O Si O Si O O O O Hf O Hf O O Hf O O Hf Hf Hf O Hf Hf O Hf O O O O O O O O Hf Hf O O O Hf Hf O Hf O O O O O Hf O O Hf Hf O O O Hf O O O O O Hf O O O Hf Hf O O O O Hf Hf Hf O O O O Sm Sm O O O Sm O Sm Sm Sm O Sm O O Sm Sm O O O O O Sm Sm O O O O Sm O O", "tags": "111011001010100101001111001110011000111011100111001000000111101000000110222122221111121121111222212122212212221121122211112111211122212211212121111111111111111111111111111111", "positions_angstrom": [[0.031, 7.562, 11.303], [9.58, 3.542, 11.705], [9.578, 7.802, 10.013], [8.092, 8.083, 7.887], [0.1, 2.397, 9.138], [9.315, 7.619, 12.46], [3.524, 4.917, 7.912], [3.116, 3.634, 6.968], [3.232, 9.086, 11.082], [4.098, 6.416, 5.42], [5.572, 1.601, 13.573], [0.769, 2.7, 5.991], [2.219, 9.034, 12.401], [2.774, 8.664, 6.39], [2.64, 6.227, 7.553], [7.553, 1.534, 9.893], [5.498, 5.743, 6.053], [0.025, 3.385, 10.392], [1.29, 6.825, 5.465], [4.812, 10.078, 5.984], [2.735, 7.794, 13.277], [4.461, 4.648, 10.782], [0.795, 8.942, 11.626], [2.975, 1.183, 10.453], [6.309, 0.128, 6.179], [5.06, 5.32, 7.559], [8.024, 8.11, 16.69], [4.506, 3.117, 11.476], [3.463, 4.631, 9.506], [6.863, 2.955, 7.622], [2.055, 2.389, 6.947], [5.14, 2.279, 9.171], [7.097, 8.603, 13.274], [10.346, 6.828, 7.806], [1.585, 2.335, 8.506], [8.13, 5.674, 8.9], [1.996, 10.277, 13.446], [8.768, 0.844, 10.697], [5.144, 0.25, 10.622], [6.619, 6.899, 5.996], [1.199, 10.233, 14.884], [10.041, 0.933, 9.682], [7.222, 7.134, 11.051], [3.594, 10.123, 8.42], [2.75, 7.057, 6.159], [8.36, 4.582, 11.319], [5.95, 5.012, 10.297], [8.315, 9.89, 11.318], [6.418, 1.572, 5.419], [9.166, 7.465, 5.565], [0.298, 7.682, 18.036], [3.431, 10.082, 6.813], [10.021, 4.987, 6.054], [7.791, 7.989, 6.279], [2.642, 0.963, 6.449], [6.151, 4.342, 5.445], [6.517, 0.387, 7.764], [7.933, 8.368, 11.932], [8.982, 1.931, 11.934], [3.658, 10.231, 10.047], [4.495, 1.786, 10.563], [9.66, 3.036, 7.974], [7.442, 5.573, 10.424], [9.029, 7.041, 8.726], [10.364, 6.546, 6.195], [6.956, 3.012, 5.989], [6.589, 1.735, 8.649], [8.534, 3.008, 5.592], [9.867, 3.431, 6.4], [-0.198, 9.344, 14.876], [7.254, 4.283, 14.644], [7.341, 9.453, 5.726], [5.275, 7.533, 25.301], [7.668, 9.282, 23.294], [2.468, 0.532, 25.248], [6.449, 2.477, 17.358], [4.946, 2.283, 23.49], [9.084, 0.529, 23.779], [5.275, 0.533, 25.301], [2.418, 9.284, 23.292], [-0.421, 7.302, 19.812], [0.802, 1.218, 15.423], [3.703, 0.56, 21.602], [2.306, 2.156, 21.2], [7.41, 2.346, 21.162], [6.419, 9.282, 24.878], [0.472, 5.982, 15.002], [4.938, 0.534, 19.747], [3.833, 7.533, 23.774], [5.019, 7.419, 17.765], [2.463, 9.301, 21.23], [8.653, 2.003, 19.592], [6.013, 5.779, 19.671], [4.946, 5.782, 23.489], [2.417, 2.284, 23.292], [0.026, 0.529, 25.304], [2.417, 5.786, 23.292], [6.146, 4.015, 21.364], [7.716, 4.034, 25.253], [7.457, 5.745, 21.166], [1.171, 5.78, 24.879], [5.275, 4.034, 25.303], [-0.304, 9.281, 23.491], [3.612, 9.317, 19.588], [6.42, 5.782, 24.88], [1.171, 2.28, 24.879], [8.856, 7.472, 21.608], [6.42, 2.282, 24.88], [0.025, 4.031, 25.307], [2.466, 4.032, 25.247], [3.407, 2.183, 19.522], [0.63, 0.424, 18.442], [7.667, 2.284, 23.295], [4.756, 4.092, 19.789], [3.838, 5.871, 14.823], [2.467, 7.533, 25.25], [9.083, 7.53, 23.78], [3.834, 4.034, 23.775], [9.13, 9.33, 19.657], [8.546, 5.996, 19.356], [3.643, 7.551, 21.631], [2.246, 5.944, 21.138], [-0.305, 5.78, 23.492], [3.955, 5.477, 12.043], [6.363, 0.505, 21.262], [1.174, 7.818, 20.979], [-0.305, 2.281, 23.494], [4.905, 7.576, 19.791], [3.233, 4.041, 21.515], [6.214, 9.337, 19.355], [0.027, 7.53, 25.304], [1.172, 9.279, 24.878], [9.083, 4.03, 23.78], [6.354, 7.631, 21.273], [7.716, 7.533, 25.254], [7.716, 0.531, 25.252], [5.112, 4.04, 17.859], [7.542, 9.296, 21.08], [3.835, 0.534, 23.776], [-0.39, 0.741, 20.132], [4.946, 9.283, 23.488], [1.18, 0.322, 21.333], [7.667, 5.785, 23.294], [7.334, 0.854, 16.302], [3.197, 7.454, 16.216], [2.19, 1.533, 17.354], [3.502, 5.887, 19.628], [4.914, 0.826, 17.694], [-0.04, 4.045, 12.909], [1.855, 5.545, 13.248], [6.126, 3.51, 15.59], [9.868, 3.915, 18.98], [7.478, 1.025, 13.993], [0.197, 3.507, 15.165], [2.287, 3.539, 14.364], [6.1, 9.396, 16.852], [0.606, 5.512, 20.155], [8.359, 3.135, 14.349], [-0.582, 9.464, 17.22], [4.455, 3.518, 13.924], [8.704, 4.061, 21.557], [4.876, 8.466, 15.249], [6.054, 2.318, 19.523], [0.883, 6.27, 11.341], [2.06, 9.622, 16.139], [9.213, 7.255, 14.786], [6.939, 5.862, 17.533], [0.612, 2.576, 20.37], [0.839, 3.285, 17.38], [6.34, 4.963, 13.487], [7.919, 3.755, 17.687], [5.097, 7.092, 13.453], [8.828, 0.507, 21.721], [7.923, 5.523, 15.454]]}, "notes_on_the_results": {"known_limit": "Where our DFT code holds a lanthanide's 4f shell in the core, it uses pslibrary's PAW files with an added f projector. That projector was set by agreement with VASP, so a repeat in VASP isn't wholly independent. "}, "run_times": ["melt and quench of 2 cells with the learned potential PET-MAD, 64 runs (174 atoms): 2,109 to 6,602 s each on 4 vCPUs (AMD EPYC, Intel Xeon).", "r²SCAN relaxation in our DFT code, 126 runs (174 atoms): 210 to 1,578 s each on 16 vCPUs (AMD EPYC, Intel Xeon).", "HSE06 single point in our DFT code, 4 runs (174 atoms): 785 to 1,140 s each on 16 vCPUs (AMD EPYC, Intel Xeon)."]}